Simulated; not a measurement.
{"material": "amorphous Si₈₄Ca₉B₇ oxide", "nominal_atomic_percent": {"B": 2.43, "Ca": 3.13, "O": 65.22, "Si": 29.22}, "how_its_cells_were_made": "The learned potential PET-MAD-S 1.6 cooled 6 melts of about 99 atoms (starting temperature 4300 to 4500 K) at 120 K/ps, with its pressure corrected to DFT's, to 45% of their starting temperature, and then to 300 K in a few ps. VASP, in r²SCAN+rVV10 without spin, then relaxed each glass's atoms and volume at 0 K. Springs kept the hot anions from pairing. So fast a quench leaves more disorder than a real glass has, and the composition may really crystallise or unmix.", "cell": "Number 2 of 6. One cell's values scatter about the glass's.", "atoms_in_the_cell": {"B": 2, "Ca": 3, "O": 64, "Si": 29}, "structure": {"method": "A learned potential's quench, last relaxed in r²SCAN+rVV10 by our DFT code.", "cubic_cell_side_angstrom": 11.483, "positions_angstrom": {"B": [[2.59, 8.75, 7.79], [7.41, 3.25, 0.37]], "Ca": [[2.45, 0.98, 7.79], [5.06, 2.86, 9.99], [7.18, 10.62, 3.43]], "O": [[1.98, 10.84, 4.69], [5.16, 10.27, 10.25], [4.43, 5.04, 2.13], [3.41, 3.5, 0.29], [5.28, 11.42, 3.01], [0.26, 9.36, 10.84], [3.09, 5.61, 7.12], [8.56, 10.84, 0.66], [5.56, 6.14, 8.09], [11.22, 4.64, 4.04], [2.52, 6.8, 2.6], [3.68, 11.03, 6.69], [2.25, 8.87, 6.47], [3.89, 1.02, 9.57], [0.86, 0.13, 9.68], [8.69, 10.04, 6.4], [8.02, 5.73, 8.86], [7.13, 6.48, 1.41], [9.03, 0.08, 3.7], [4.77, 7.6, 1.37], [4.87, 7.15, 5.86], [7.16, 8.99, 1.53], [6.42, 9.35, 5.54], [6.07, 7.86, 3.57], [11.18, 6.86, 10.21], [9.13, 1.23, 6.79], [1.63, 9.25, 2.61], [4.28, 2.36, 2.49], [8.18, 4.1, 1.21], [9.56, 8.34, 0.34], [10.08, 4.53, 10.03], [9.85, 0.84, 10.49], [10.85, 2.02, 4.04], [5.92, 3.38, 0.6], [1.87, 9.41, 8.74], [7.84, 1.89, 0.54], [7.54, 9.17, 10.36], [4.55, 0.65, 0.55], [0.45, 7.43, 1.12], [3.64, 7.94, 8.17], [2.33, 3.08, 7.44], [4.0, 9.26, 4.57], [11.04, 1.95, 8.47], [8.8, 3.39, 8.09], [0.83, 5.14, 8.51], [1.01, 4.62, 11.03], [3.1, 6.1, 0.11], [2.73, 10.47, 11.01], [3.19, 4.49, 9.47], [9.39, 6.27, 4.93], [10.89, 11.28, 5.54], [7.51, 3.62, 10.38], [7.58, 7.78, 7.31], [8.89, 3.67, 4.87], [10.88, 3.29, 6.35], [7.32, 0.29, 9.99], [7.35, 5.22, 3.59], [2.68, 0.21, 2.31], [0.11, 7.24, 3.66], [7.31, 5.36, 6.29], [10.33, 10.91, 8.21], [0.12, 11.31, 2.95], [6.64, 10.11, 8.06], [9.59, 5.96, 2.38]], "Si": [[7.35, 9.3, 6.87], [4.05, 11.37, 10.7], [10.5, 6.06, 3.74], [8.25, 9.28, 0.33], [8.39, 0.67, 11.18], [4.57, 3.55, 1.49], [9.76, 11.21, 6.69], [1.45, 10.14, 10.1], [1.18, 7.72, 2.53], [3.03, 10.07, 5.64], [5.27, 8.37, 4.89], [10.52, 0.41, 4.02], [9.94, 2.51, 7.4], [6.64, 10.33, 9.65], [2.29, 4.52, 8.04], [7.12, 6.26, 7.63], [4.23, 0.73, 2.17], [3.7, 6.4, 1.58], [10.49, 3.38, 4.78], [10.84, 0.56, 9.27], [8.08, 5.38, 2.13], [2.62, 4.68, 10.99], [0.01, 5.29, 9.92], [4.25, 6.71, 7.3], [11.08, 7.98, 11.37], [8.19, 5.14, 4.97], [6.25, 7.7, 1.97], [8.6, 4.32, 9.41], [1.63, 10.79, 3.12]]}}, "density": {"method": "The volume that VASP's r²SCAN+rVV10 gave after the learned potential's quench.", "known_error": "It was 4% from the measured density (root mean square) in 45 oxide glasses and dense films.", "g_per_cm3": 2.17}, "thermal_conductivity": {"method": "Calculated by the harmonic theory of Allen and Feldman, in r²SCAN+rVV10 without spin, by our plane-wave PAW DFT code. That relaxed the cell's atoms again at its volume, to 0.003 eV/Å, and found its force constants by perturbation theory, at 500 eV and Γ. They were interpolated to 4×4×4 wavevectors, with the long-ranged forces of the Born charges. A mode's diffusivity sums its couplings to the others by the heat flux, and we gave that sum's delta function a Gaussian's standard deviation of 1.5 meV, which is four spacings of the lower half of the modes. The modes have Bose–Einstein statistics, and the structure is frozen at every temperature. Anharmonicity, the long free paths of sound waves, any electrons' heat and a film's interfaces are left out.", "known_error": "It usually reads low, and it failed its check on films. For about 55 bulk oxide glasses at room temperature, it gave a median 0.8 of the measured value, and 0.65 to 1.1 for eight in ten. About a quarter of those were measured as diffusivities, which we multiplied by our own heat capacities. For 19 oxide and nitride films the median was 0.8 too, but that range was 0.5 to 1.6, and it predicted the changes between one laboratory's films no better than assuming none. In–Zn and In–Ga–Zn oxides read 0.45 to 0.75, and no oxide of Hf or Zr could be checked. Other temperatures are nearly unchecked, and the cold values can be much lower still, as Si₃N₄'s was at 100 K.", "cautions": ["Some of these results are doubtful; see the notes after them."], "at_300_k_w_per_m_k": 0.847, "along_x_y_and_z_at_300_k_w_per_m_k": [0.934, 0.87, 0.737], "by_temperature_w_per_m_k": {"100 K": 0.429, "150 K": 0.589, "200 K": 0.702, "250 K": 0.784, "300 K": 0.847, "400 K": 0.935, "500 K": 0.992, "600 K": 1.03}, "notes_on_the_results": {"cautions": ["In this cell, some interpolated modes away from Γ are imaginary, and are left out."]}}, "dielectric_response": {"method": "Perturbation theory in r²SCAN+rVV10 by our DFT code, on a shifted 2×2×2 mesh, with the ions' part from the harmonic modes at Γ. One soft mode can dominate that part in a cell.", "known_error": "These weren't themselves checked against measurements. In 356 oxide cells both constants were a median 2% above those of a method in VASP, whose static constant erred by about 25% against measured oxides. That one was 1.6 to 1.8 times too high for five of nine films with much La or Zr, and only 0.4 to 0.6 of the four highest measured constants, those of Nb₂O₅, SrTa₂O₆, LaLuO₃ and a bismuth borate.", "electronic_dielectric_constant": 2.14, "static_dielectric_constant": 5.16, "mean_born_charges_e": {"B": 2.47, "Ca": 2.28, "O": -1.61, "Si": 3.15}}, "run_times": ["r²SCAN+rVV10 relaxation, perturbation theory with a field and Allen–Feldman sums in our DFT code (98 atoms): 403 s on 16 vCPUs (AMD EPYC)."]}